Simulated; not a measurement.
{"formula": "MgSnN2", "space_group": "I-42d", "property": "quasiparticle band gap", "method": {"name": "G₀W₀ from r²SCAN, without phonons or spin–orbit coupling, but for the values that name the coupling", "program": "dft", "known_error": "In our tests on 16 semiconductors with heavy atoms, none an oxide, G₀W₀ from r²SCAN missed the measured band gap by 0.2 eV on average without spin–orbit coupling, and by 0.13 with it."}, "notes": ["For the gap with spin–orbit coupling, each band edge is moved as the coupling moves it in r²SCAN.", "Excitons absorb light below this gap: by some tens of meV in a covalent semiconductor, by up to several tenths of an eV in an oxide, and by 1 to 4 eV where molecular ions or separate groups, such as NO₂⁻ or VO₄³⁻, hold them.", "The DFT code gives the quasiparticle levels, and our own scripts extrapolate them in plane waves and k-points and interpolate them onto a denser mesh of k-points."], "values": {"band_gap_eV": 2.4, "gap_type": "direct", "valence_top_at": "Γ", "conduction_bottom_at": "Γ", "least_direct_gap_eV": 2.4, "numerical_error_eV": 0.06, "quasiparticle_weight_at_valence_top": 0.75, "quasiparticle_weight_at_conduction_bottom": 0.8, "gap_between_the_same_states_in_r²SCAN_eV": 1.5, "gap_between_the_same_states_with_bare_exchange_eV": 8.2, "band_gap_with_spin_orbit_eV": 2.4, "least_direct_gap_with_spin_orbit_eV": 2.4}, "measured": ["Measured on MgSnN2 (alloy, Fm-3m): band gap 2.3 eV."], "structure": {"cell": {"a": 4.83, "c": 9.564}, "sites": [["Mg", "4a", 0, 0, 0], ["Sn", "4b", 0, 0, 0.5], ["N", "8d", 0.254, 0.25, 0.125]], "relaxed_in": "r²SCAN", "starting_structure": "a calculated one from the Open Quantum Materials Database"}, "ground_state": {"method": "r²SCAN", "program": "dft", "energy_above_hull_meV_per_atom": 21, "band_gap_eV": 1.5, "band_gap_with_spin_orbit_eV": 1.5, "magnetic_order": "none"}, "notes_on_the_results": {"notes": ["On 128 k-points, with the screening and the empty bands cut off at 100 eV, G₀W₀'s gap is an unconverged 2.14 eV. Extrapolating the mesh, from 64 and 128 points, changes that by +0.02 eV. Extrapolating the basis, by runs with harder PAW files and cutoffs of up to 260 eV on a coarser mesh, and by a remainder that is fitted to higher cutoffs in small cells, changes it by +0.24 eV. The numerical error is about ±0.06 eV, mostly from the basis.", "Spin–orbit coupling changes r²SCAN's gap by under 0.02 eV.", "The remaining notes are on the crystal's structure and ground state.", "The crystal lies 21 meV per atom above another structure of this formula, one from the Materials Project in space group Pna2_1."]}, "run_times": {"this_property": ["G₀W₀@r²SCAN quasiparticle energies with their ground state, 6 runs (8 atoms): from 9 s (2×2×2 k-mesh, 579 bands, 165 eV screening cutoff) to 99 s (128 k-points, 287 bands, 100 eV screening cutoff) on 4 vCPUs (Intel Xeon), summing to 4.0 min.", "r²SCAN single point with band energies (8 atoms, 75 k-points, bands at 17 k-points): 9 s on 4 vCPUs (Intel Xeon).", "r²SCAN+SOC single point with band energies (8 atoms, 75 k-points, with a search for the band edges over many further k-points): 13 s on 16 vCPUs (Intel Xeon).", "Together these used 20 vCPU-minutes."]}}